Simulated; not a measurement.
{"formula": "Rb2PtH4", "space_group": "P4_2/mnm", "property": "electronic permittivity and Born charges", "method": {"name": "HSE06 perturbation theory, with the ions held, on the structure from r²SCAN", "program": "dft", "known_error": "In our tests of HSE06 on 19 crystals without moments, the electronic permittivity was typically 2% from the measured one, and at worst 35% too low."}, "notes": ["The indices and the reflectance, at normal incidence, hold well below the gap and above the vibrations, and the polarisability is by Clausius and Mossotti's relation. A single permittivity is a mean over directions, and the single index and the reflectance follow from the mean electronic permittivity. The principal indices are listed lowest first, and the birefringence is their spread.", "Tensors have x along a and y in the plane of a and b, and a Born tensor is that of the atom at its site's listed position, with a row for each direction of the field. An element's sites are numbered in the structure's order.", "The structure's stability wasn't tested in HSE06.", "The values leave out spin–orbit coupling.", "The remaining notes are on the crystal's structure and ground state.", "The gap in r²SCAN is typically 20 to 30% too narrow, by our tests.", "With spin–orbit coupling a gap in r²SCAN is usually too narrow, so it needn't be nearer the real one than the gap without."], "values": {"electronic_permittivity": 2.66, "refractive_index": 1.63, "principal_refractive_indices": [1.624, 1.624, 1.647], "birefringence": 0.023, "reflectance_below_the_gap": 0.058, "electronic_polarisability_Å3_per_formula_unit": 12.3, "electronic_permittivity_tensor": [[2.64, 0, 0], [0, 2.64, 0], [0, 0, 2.71]], "born_charges_e": [{"site": "Rb", "mean": 1.1, "tensor": [[1.12, 0.01, 0], [-0.01, 1.12, 0], [0, 0, 1.07]]}, {"site": "Pt", "mean": -0.78, "tensor": [[-1.03, 0.76, 0], [0.76, -1.03, 0], [0, 0, -0.28]]}, {"site": "H1", "mean": -0.36, "tensor": [[-0.06, 0.09, 0], [0.09, -0.06, 0], [0, 0, -0.96]]}, {"site": "H2", "mean": -0.36, "tensor": [[-0.55, -0.4, 0], [-0.4, -0.55, 0], [0, 0, 0.03]]}]}, "structure": {"cell": {"a": 5.866, "c": 8.422}, "sites": [["Rb", "4d", 0, 0.5, 0.25], ["Pt", "2a", 0, 0, 0], ["H", "4e", 0, 0, 0.1957], ["H", "4f", 0.1988, 0.1988, 0]], "relaxed_in": "r²SCAN", "starting_structure": "a calculated one from the Materials Project"}, "ground_state": {"method": "r²SCAN", "program": "dft", "energy_above_hull_meV_per_atom": 0, "magnetic_order": "none"}, "run_times": {"this_property": ["HSE06 single point (14 atoms, 8 k-points): 6 s on 16 vCPUs (AMD EPYC).", "HSE06 DFPT permittivity and Born charges with their ground state (14 atoms, 8 k-points, further k-points of its own for the field's response): 32 s on 16 vCPUs (AMD EPYC).", "Together these used 10 vCPU-minutes."]}}